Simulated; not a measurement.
{"formula": "V7Al", "space_group": "Cmmm", "property": "relaxed structure and formation energy", "method": {"name": "r²SCAN", "program": "dft", "known_error": "On magnetic metals in our tests, it missed measured formation enthalpies by 0.08 eV per atom and volumes by 2% on average. Its competing phases and elements may have used any of our builds. Put on one zero, their energies agreed within 0.13 meV per atom in nine of ten, but about one magnetic run in fifty ended in another state."}, "notes": ["A learned potential took the relaxation's first steps, and DFT finished it. No distortion of lower symmetry was looked for, except any that an order of spins or orbitals brings, so the crystal may be unstable against one.", "The hull is built from a list of measured and predicted phases of these elements, in the same method. Most of those were relaxed by a learned potential and then loosely by DFT, which in a few left the potential's cell as it was.", "In our tests the cohesive energies of 22 transition metals missed by 0.4 eV per atom on average, and a compound carries its elements' errors in proportion.", "The states at the Fermi level are averaged over about 0.1 eV.", "A label such as V1 counts that element's sites, in the structure's order.", "The formation energy is relative to bcc V and fcc Al."], "caution": "Some of these results are doubtful; see the notes after them.", "structure": {"cell": {"a": 6.052, "b": 8.606, "c": 4.149}, "sites": [["V", "2a", 0, 0, 0], ["V", "4e", 0.25, 0.25, 0], ["V", "4h", 0.2225, 0, 0.5], ["V", "4j", 0, 0.2599, 0.5], ["Al", "2b", 0.5, 0, 0]], "relaxed_in": "r²SCAN", "before_relaxation": {"source": "a guess, made by putting other elements into another crystal's structure, and relaxing or resizing it with learned potentials", "space_group": "Cmmm", "cell": {"a": 6.031, "b": 8.604, "c": 4.164}, "sites": [["V", "2a", 0, 0, 0], ["V", "4e", 0.25, 0.25, 0], ["V", "4h", 0.2249, 0, 0.5], ["V", "4j", 0, 0.2588, 0.5], ["Al", "2b", 0.5, 0, 0]]}}, "values": {"formation_energy_eV_per_atom": -0.096, "energy_above_hull_meV_per_atom": 43, "cohesive_energy_eV_per_atom": 4.63, "band_gap_eV": 0.0, "states_at_fermi_level_per_eV_per_atom": 1.16, "unenhanced_sommerfeld_coefficient_mJ_per_K2_per_mol_of_atoms": 2.73, "density_g_per_cm3": 5.89, "volume_Å3_per_atom": 13.51, "magnetic_order": "ferrimagnetic", "kind_of_order_is_decided_in_this_method": false, "net_moment_μB_per_formula_unit": 0.82, "dimensions_of_bonding": 3, "is_polar": false, "nearest_neighbours_Å": {"V–V": 2.47, "V–Al": 2.63}, "neighbours": {"V1": "12 V (4 at 2.47, 4 at 2.63 and 4 at 3.05 Å) and 2 Al at 3.03 Å", "V2": "12 V (6 at 2.57 to 2.63 and 6 at 2.99 to 3.03 Å) and 2 Al at 2.63 Å", "V3": "12 V (11 at 2.47 to 2.99 and 1 at 3.36 Å) and 2 Al at 2.67 Å", "V4": "12 V (8 at 2.57 to 2.66 and 4 at 3.03 to 3.05 Å) and 2 Al at 2.93 Å", "Al": "14 V at 2.63 to 3.03 Å"}, "lowest_mixture_of_other_formulas": [{"formula": "V3Al", "space_group": "Fm-3m", "share_of_atoms": 0.5, "formation_energy_eV_per_atom": -0.278, "structure_is_from": "our own calculations"}, {"formula": "V", "share_of_atoms": 0.5}], "energy_above_that_mixture_meV_per_atom": 43}, "notes_on_the_results": {"notes": ["Learned potentials relaxed some other structures of this formula and put them higher, and DFT didn't calculate them, so one may still be lower. The nearest is in space group R-3m, and is estimated to lie about 15 meV per atom higher.", "The relaxed crystal is itself among the listed phases, one built by analogy with a form of Mg₇Al.", "The magnetic order is undecided, since the lowest states are too close to rank with confidence. DFT often gives a metal weak moments that the real one lacks, so this one's may not be real."]}, "run_times": {"relaxation_and_ground_state": ["The learned potential PET-OMat, first guess at the structure, which DFT may not use (8 atoms): 7 s on 4 vCPUs (AMD EPYC).", "r²SCAN single point, 15 runs (8 atoms): from 8 s (288 k-points, light settings) to 50 s (288 k-points, spin-polarised, light settings) on 4 vCPUs (AMD EPYC), summing to 5.3 min.", "r²SCAN single point, 5 runs (spin-polarised): from 11 s (16 atoms, 144 k-points, light settings) to 44 s (8 atoms, 768 k-points) on 16 vCPUs (AMD EPYC), summing to 2.2 min.", "r²SCAN relaxation, 5 runs: from 9 s (8 atoms, 360 k-points, 6 steps) to 46 s (16 atoms, 384 k-points, spin-polarised, 5 steps) on 16 vCPUs (AMD EPYC), summing to 2.0 min.", "r²SCAN single point with band energies (8 atoms, 768 k-points, bands at 346 k-points, spin-polarised): 33 s on 16 vCPUs (AMD EPYC).", "Together these used 97 vCPU-minutes."]}}